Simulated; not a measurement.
{"material": "amorphous Zr₇₅Hf₁₉Al₆ oxide", "family": "amorphous high-κ oxides", "design": {"base": "Zr", "second": "Hf", "second_percent": 19, "third": "Al", "third_percent": 6, "fourth": null, "fourth_percent": 0, "nitrogen": 0}, "nominal_atomic_percent": {"Al": 2.02, "Hf": 6.4, "O": 66.33, "Zr": 25.25}, "method": "One cell of this glass, which learned potentials quenched from the melt and DFT then relaxed. One cell's values scatter about the glass's. Springs kept the hot anions from pairing. So fast a quench leaves more disorder than a real glass has, and the composition may really crystallise or unmix. VASP then calculated the cells in r²SCAN+rVV10 at one k-point, without spin. A cell counts as relaxed if no force is over 0.15 eV/Å. A learned potential proposes how the ions follow a strain or a field, and directions in which it slides are pinned. That can leave one cell's modulus a fifth too high. The moduli are Voigt's averages, an upper bound. Neighbours are counted within 1.32 times the cation's usual distance to its three nearest anions, and their means are over the cations. The mean bond length averages each kind of bond's median. The formation energy is from the elements' crystals and molecules, whose runs had their own cutoff and k-meshes, with no correction. The electrons' responses are plain r²SCAN's. The spectrum is of independent electrons on a finer mesh, with the empty bands raised by HSE06's shift. Tauc's line is fitted where α is 30,000 to 200,000 per cm, and no gap is given where it ends well below the cells' lowest transitions. The index is at 633 nm, from ε∞ in a finite field, with that spectrum's dispersion.", "check_against_measurements": {"summary": "Against measurements on dense films and bulk glasses of oxides and oxynitrides, this method's mean error, and its root-mean-square error in a change, were: density 1% low and 5% (45 cases); Young's modulus 18% low and 21% (29 cases); index 1% high and 3% (34 cases); dielectric constant κ 3% low and 37% (76 cases); Tauc gap 13% low and 23% (31 cases, and 1 with no value). Over amorphous materials of all sorts, they were 1% high and 2% for 50 bond lengths, and 1% high and 13% for 53 coordination numbers. No formation energy or thermal conductivity was compared.", "properties": {"density": {"bar": "met", "least_change_taken_as_resolved": "12%"}, "Young's modulus": {"bar": "missed, with an error in a change of 21% (23% among films), against a bar of 11% and 64% for predicting no change", "least_change_taken_as_resolved": "26%"}, "refractive index": {"bar": "missed, with an error in a change of 4.1% among films, against a bar of 3.5% and 19% for predicting no change", "least_change_taken_as_resolved": "7%"}, "dielectric constant κ": {"bar": "missed, with an error in a change of 37% (45% among films), against a bar of 15% and 90% for predicting no change", "least_change_taken_as_resolved": "57%"}, "Tauc gap": {"bar": "missed, with an error in a change of 23%, against a bar of 9% and 39% for predicting no change", "least_change_taken_as_resolved": "26%"}, "mean bond length": {"bar": "missed, with an error in a change of 2.7% among films, against a bar of 2% and 22% for predicting no change", "least_change_taken_as_resolved": "4%"}, "mean coordination number": {"bar": "missed, with an error in a change of 13% (15% among films), against a bar of 10% and 69% for predicting no change", "least_change_taken_as_resolved": "17%"}}}, "known_limit": "In the comparison with measurements, five of nine films with much La or Zr had a calculated κ of 1.6 to 1.8 times the measured one, though two of LaLuO₃ had a third too little. So a rise in κ that comes from adding either may not be real.", "atoms_in_the_cell": {"Al": 2, "Hf": 6, "O": 65, "Zr": 25}, "density_g_per_cm3": 5.925, "youngs_modulus_gpa": 133.239, "mean_coordination": 6.273, "mean_bond_length_angstrom": 2.102, "formation_energy_ev_per_atom": -3.644, "bulk_modulus_gpa": 133.858, "shear_modulus_gpa": 49.936, "failures": [], "structure_from_the_learned_potential": {"cubic_cell_side_angstrom": 10.771, "positions_angstrom": {"Al": [[3.759, 9.824, 7.408], [8.281, 8.894, 0.206]], "Hf": [[0.427, 3.834, 9.685], [10.385, 6.453, 0.844], [1.712, 6.99, 7.546], [5.026, 6.054, 4.084], [6.059, 1.126, 2.411], [2.54, 1.124, 1.627]], "O": [[4.497, 1.671, 8.378], [6.878, 4.93, 10.741], [1.816, 2.776, 2.801], [6.276, 1.851, 4.419], [3.23, 7.144, 9.121], [9.395, 4.777, 10.09], [6.405, 1.907, 0.384], [9.337, 4.655, 5.587], [3.443, 5.496, 7.202], [8.044, 7.419, 7.59], [5.467, 10.358, 1.029], [1.144, 8.523, 8.846], [7.341, 10.213, 5.925], [7.217, 7.987, 1.286], [7.427, 2.813, 2.441], [0.906, 4.912, 0.594], [1.347, 2.245, 0.003], [8.744, 1.827, 9.884], [0.486, 0.672, 2.172], [2.243, 0.62, 4.378], [10.092, 10.034, 3.993], [4.142, 1.844, 2.746], [9.111, 7.423, 10.315], [3.755, 10.031, 9.271], [0.331, 8.2, 6.419], [0.74, 5.372, 8.339], [6.847, 0.742, 8.143], [10.367, 0.788, 6.259], [5.032, 10.183, 3.489], [7.847, 2.307, 6.297], [9.857, 2.698, 3.822], [3.192, 8.261, 6.626], [3.746, 1.349, 0.034], [2.199, 10.758, 7.427], [4.394, 10.691, 5.963], [8.871, 7.292, 4.743], [6.699, 8.006, 3.778], [5.761, 6.41, 5.992], [10.107, 3.192, 7.974], [7.534, 4.854, 7.703], [1.423, 2.925, 5.409], [8.992, 5.141, 1.876], [4.49, 2.911, 6.134], [1.427, 8.503, 3.856], [2.705, 9.9, 2.202], [9.616, 9.907, 0.736], [5.737, 6.086, 2.166], [9.72, 7.724, 2.396], [9.2, 10.141, 8.109], [4.072, 7.738, 3.682], [2.035, 3.047, 8.387], [4.167, 7.731, 0.716], [5.391, 8.989, 7.649], [4.243, 4.477, 9.842], [5.981, 6.814, 9.302], [1.091, 7.845, 0.859], [1.154, 5.904, 5.807], [7.131, 9.645, 9.867], [9.908, 2.764, 1.037], [0.238, 0.837, 8.924], [0.462, 5.675, 3.128], [3.75, 4.623, 3.983], [1.578, 10.49, 0.032], [7.582, 10.628, 2.808], [7.101, 5.109, 4.231]], "Zr": [[7.938, 5.968, 9.268], [2.591, 8.641, 10.43], [3.33, 9.612, 4.317], [2.398, 1.066, 9.244], [7.989, 3.29, 0.539], [3.856, 3.681, 8.038], [4.749, 7.055, 7.659], [10.381, 0.914, 0.119], [5.053, 5.935, 0.09], [7.379, 9.342, 7.857], [5.839, 1.288, 6.366], [7.813, 5.995, 6.099], [0.302, 1.124, 4.411], [0.176, 7.136, 4.523], [5.566, 0.524, 9.953], [7.873, 6.615, 2.751], [0.349, 9.915, 7.496], [3.29, 2.765, 4.412], [5.39, 8.65, 2.148], [0.506, 9.383, 2.198], [0.314, 4.17, 6.49], [8.976, 1.481, 7.835], [8.118, 9.5, 4.264], [7.941, 3.158, 4.413], [0.232, 3.857, 2.401]]}}, "structure_relaxed_by_dft": {"cubic_cell_side_angstrom": 10.76, "positions_angstrom": {"Al": [[3.757, 9.822, 7.396], [8.271, 8.883, 0.226]], "Hf": [[0.427, 3.82, 9.657], [10.384, 6.435, 0.861], [1.71, 6.98, 7.533], [5.012, 6.051, 4.081], [6.056, 1.122, 2.41], [2.536, 1.122, 1.616]], "O": [[4.49, 1.67, 8.358], [6.883, 4.942, 10.748], [1.819, 2.761, 2.802], [6.264, 1.84, 4.41], [3.224, 7.148, 9.103], [9.386, 4.764, 10.084], [6.41, 1.904, 0.387], [9.339, 4.684, 5.567], [3.424, 5.502, 7.188], [8.058, 7.414, 7.592], [5.427, 10.356, 1.021], [1.153, 8.524, 8.837], [7.339, 10.196, 5.928], [7.195, 7.968, 1.284], [7.43, 2.801, 2.447], [0.891, 4.88, 0.591], [1.338, 2.245, 0.005], [8.753, 1.84, 9.872], [0.484, 0.673, 2.176], [2.25, 0.613, 4.367], [10.075, 10.021, 3.984], [4.144, 1.84, 2.718], [9.104, 7.415, 10.331], [3.742, 10.024, 9.252], [0.318, 8.186, 6.414], [0.737, 5.368, 8.324], [6.855, 0.745, 8.144], [10.355, 0.787, 6.25], [5.014, 10.176, 3.489], [7.841, 2.306, 6.288], [9.853, 2.697, 3.845], [3.193, 8.26, 6.605], [3.733, 1.36, 0.016], [2.197, 10.751, 7.407], [4.391, 10.69, 5.958], [8.847, 7.307, 4.745], [6.668, 7.977, 3.778], [5.744, 6.413, 5.99], [10.103, 3.197, 7.948], [7.522, 4.85, 7.698], [1.439, 2.926, 5.39], [8.979, 5.122, 1.88], [4.508, 2.921, 6.122], [1.422, 8.498, 3.864], [2.695, 9.881, 2.186], [9.611, 9.892, 0.746], [5.727, 6.064, 2.171], [9.7, 7.716, 2.405], [9.197, 10.129, 8.111], [4.053, 7.729, 3.659], [2.034, 3.052, 8.374], [4.165, 7.725, 0.709], [5.384, 8.989, 7.654], [4.263, 4.466, 9.809], [5.977, 6.809, 9.301], [1.087, 7.832, 0.85], [1.169, 5.902, 5.789], [7.136, 9.642, 9.873], [9.892, 2.741, 1.076], [0.24, 0.849, 8.907], [0.463, 5.695, 3.085], [3.756, 4.598, 3.976], [1.562, 10.487, 0.041], [7.55, 10.568, 2.785], [7.075, 5.105, 4.235]], "Zr": [[7.936, 5.97, 9.264], [2.592, 8.644, 10.423], [3.324, 9.583, 4.332], [2.392, 1.078, 9.22], [7.993, 3.292, 0.543], [3.863, 3.683, 8.01], [4.743, 7.054, 7.658], [10.367, 0.914, 0.129], [5.052, 5.919, 0.107], [7.374, 9.337, 7.867], [5.846, 1.286, 6.368], [7.797, 6.0, 6.097], [0.306, 1.117, 4.398], [0.166, 7.133, 4.522], [5.557, 0.533, 9.95], [7.852, 6.599, 2.74], [0.347, 9.901, 7.493], [3.307, 2.737, 4.406], [5.374, 8.65, 2.145], [0.509, 9.367, 2.187], [0.325, 4.171, 6.47], [8.977, 1.483, 7.823], [8.106, 9.464, 4.269], [7.925, 3.163, 4.405], [0.242, 3.852, 2.407]]}}, "run_times": ["melt and quench on the learned potential PET-MAD-S 1.6 (with VASP's single points, to correct its pressure), 6 runs (98 to 101 atoms): 6,489 to 8,730 s each on 4 vCPUs (AMD EPYC).", "r²SCAN+rVV10 relaxation in VASP, 6 runs (98 to 101 atoms): 194 to 548 s each on 16 vCPUs (AMD EPYC, Intel Xeon).", "r²SCAN response to a field in VASP, 4 runs (98 to 101 atoms): 1,049 to 1,848 s each on 16 vCPUs (AMD EPYC, Intel Xeon).", "r²SCAN+rVV10 force constants in VASP, 4 runs (98 to 101 atoms): 303 to 694 s each on 16 vCPUs (AMD EPYC, Intel Xeon).", "r²SCAN+rVV10 elastic constants in VASP, 6 runs (98 to 101 atoms): 587 to 2,072 s each on 16 vCPUs (AMD EPYC, Intel Xeon).", "HSE06 levels in VASP, 4 runs (98 to 101 atoms): 265 to 450 s each on 16 vCPUs (AMD EPYC, Intel Xeon).", "r²SCAN optical spectrum in VASP, 4 runs (98 to 101 atoms): 324 to 689 s each on 16 vCPUs (AMD EPYC, Intel Xeon)."]}